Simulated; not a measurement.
{"formula": "Sb2Te3", "space_group": "P-3m1", "property": "Seebeck coefficient against doping and temperature", "of": {"carriers": "electrons"}, "method": {"name": "Boltzmann equation at a constant relaxation time, on HSE06's bands with spin–orbit coupling, as our own script fitted them to its levels and r²SCAN's", "program": "The DFT code and BoltzTraP2 26.3.1", "known_error": "In our tests on five undoped semimetals at 300 K, it had the wrong sign in two, and missed the measured coefficients by 8 to 79 μV/K, while it gave another, Fe₂VAl, a false gap of about 1 eV. In later tests with the DFT code on ScAs and WSi₂, whose bands overlap by over 1 eV, it had the right signs, and missed their small coefficients by up to 7 μV/K. In our tests on 16 doped crystals with gaps under 1 eV in r²SCAN, it missed 66 measured coefficients by 20 μV/K in the median, and nine in ten by under 70. Our checks add no k-points between the lines that a note describes, so a value can occasionally be off by several times what they show, above all where many bands cross near an edge, as in a supercell."}, "notes": ["Each mass is that of one parabolic band with as many electrons and the same conductivity or Seebeck coefficient. Those are of the electrons alone, and count the undoped crystal's own among them.", "While one sign of carrier conducts, the coefficient depends on how the relaxation time changes with energy, and not on its length. The second set of values has scattering in proportion to the density of states, which in doped crystals missed measurements by more, nearly always falling short, and sometimes had the wrong sign.", "Doping only moves the Fermi level in the static crystal's bands, which is crude at 10²¹ per cm³. Phonon drag and polarons are left out, and whether the crystal can be so doped or so heated isn't calculated.", "The remaining notes are on the crystal's structure and ground state.", "Without spin–orbit coupling, a narrow gap in r²SCAN+rVV10 of a compound of Sb, Te, Hg or Tl can be too wide as well as too narrow.", "With spin–orbit coupling a gap in r²SCAN+rVV10 is usually too narrow, so it needn't be nearer the real one than the gap without."], "caution": "Some of these results are doubtful; see the notes after them.", "structure": {"cell": {"a": 4.267, "c": 10.584}, "sites": [["Sb", "2d", "1/3", "2/3", 0.1876], ["Te", "1a", 0, 0, 0], ["Te", "2d", "1/3", "2/3", 0.6514]], "relaxed_in": "r²SCAN+rVV10", "starting_structure": "a calculated one from the Open Quantum Materials Database"}, "values": {"net_doping_per_cm3": [1e+18, 1e+19, 1e+20, 1e+21], "seebeck_coefficient_microvolt_per_K": {"300 K": [-288, -154, -58, null], "600 K": [-125, -241, -109, null], "900 K": [-28, -154, -171, -126]}, "seebeck_coefficient_with_scattering_by_density_of_states_microvolt_per_K": {"300 K": [-162, -31, -44, null], "600 K": [-5, -105, -52, null], "900 K": [-5, -54, -65, 13]}, "seebeck_coefficient_by_axis_microvolt_per_K": {"a": {"300 K": [-289, -153, -55, null], "600 K": [-154, -240, -104, null], "900 K": [-60, -170, -161, -114]}, "c": {"300 K": [-251, -187, -116, null], "600 K": [227, -267, -193, null], "900 K": [208, 17, -294, -177]}}, "conductivity_over_relaxation_time_1e18_per_ohm_m_s": {"300 K": [0.22, 1.7, 10, null], "600 K": [0.4, 1.3, 9.5, null], "900 K": [1.5, 1.8, 8.6, 58]}, "conductivity_over_relaxation_time_by_axis_1e18_per_ohm_m_s": {"a": {"300 K": [0.33, 2.4, 15, null], "600 K": [0.55, 1.9, 14, null], "900 K": [2.0, 2.5, 12, 69]}, "c": {"300 K": [0.013, 0.078, 1.4, null], "600 K": [0.092, 0.13, 1.5, null], "900 K": [0.53, 0.45, 1.9, 34]}}, "undoped_seebeck_coefficient_microvolt_per_K": {"300 K": -49, "600 K": -21, "900 K": -10}, "undoped_seebeck_coefficient_with_scattering_by_density_of_states_microvolt_per_K": {"300 K": 71, "600 K": 45, "900 K": 2}, "undoped_seebeck_coefficient_by_axis_microvolt_per_K": {"a": {"300 K": -87, "600 K": -58, "900 K": -43}, "c": {"300 K": 358, "600 K": 296, "900 K": 224}}, "undoped_conductivity_over_relaxation_time_1e18_per_ohm_m_s": {"300 K": 0.023, "600 K": 0.37, "900 K": 1.5}, "undoped_conductivity_over_relaxation_time_by_axis_1e18_per_ohm_m_s": {"a": {"300 K": 0.032, "600 K": 0.5, "900 K": 1.9}, "c": {"300 K": 0.0059, "600 K": 0.11, "900 K": 0.54}}, "undoped_carriers_of_each_sign_per_cm3": {"300 K": 5e+16, "600 K": 1.4e+18, "900 K": 7.7e+18}, "fermi_level_above_the_conduction_band_bottom_eV": {"300 K": [-0.01, 0.07, 0.2, null], "600 K": [-0.08, 0.01, 0.19, null], "900 K": [-0.09, -0.04, 0.15, 0.47]}, "conductivity_mass_in_electron_masses": {"300 K": [0.13, 0.17, 0.27, null], "600 K": [0.21, 0.22, 0.3, null], "900 K": [0.27, 0.28, 0.33, 0.49]}, "seebeck_mass_in_electron_masses": {"300 K": [0.2, 0.29, 0.42, null], "600 K": [0.33, 0.36, 0.43, null], "900 K": [0.45, 0.45, 0.55, 1.6]}, "highest_power_factor_over_relaxation_time_1e10_W_per_m_K2_s": {"300 K": 16, "600 K": 57, "900 K": 92}, "doping_at_that_power_factor_per_cm3": {"300 K": 8e+20, "600 K": 1e+21, "900 K": 1e+21}, "seebeck_coefficient_at_that_power_factor_microvolt_per_K": {"300 K": -57, "600 K": -100, "900 K": -126}, "with_a_coefficient_of_at_least_100_microvolt_per_K": {"highest_power_factor_over_relaxation_time_1e10_W_per_m_K2_s": {"300 K": 4.7}, "doping_at_that_power_factor_per_cm3": {"300 K": 4e+19}, "seebeck_coefficient_at_that_power_factor_microvolt_per_K": {"300 K": -100}}, "gap_of_these_bands_eV": 0.16}, "ground_state": {"method": "r²SCAN+rVV10", "program": "dft", "energy_above_hull_meV_per_atom": 0, "magnetic_order": "none"}, "notes_on_the_results": {"notes": ["The bands are r²SCAN's, corrected by a fit to HSE06's own levels at 59 k-points. Near the edges the fit misses a point that is left out of it by about 6 meV, on average.", "The bands have a gap of 0.16 eV, against a gap of 0.03 eV in r²SCAN with spin–orbit coupling.", "Within 0.3 eV of their bottom, the conduction bands have minima at Γ (one valley).", "The sums count the calculated bands' states within 1.2 eV of the band edges, with BoltzTraP2's limit on the Fermi function's argument (fd._FD_XMAX) set to 60. For the second set, our script finds the mean squared velocity at each energy in bins of 0.005 meV, on up to eight randomly shifted k-meshes.", "BoltzTraP2 interpolated the bands from 596 k-points that symmetry leaves distinct, and misses further points near the edges by about 1 meV. The crystal's lattice planes lie up to 10.6 Å apart, so each k-point near a band edge was put on a line of 12 across the zone, at right angles to those planes. As a check, the sums were repeated with lines of half as many, and with a Fourier series that is smoother from one line to the next, and on a coarser mesh of the interpolated bands, each time with other random shifts. That changes the given tables of Seebeck coefficients and conductivities by 4% or less, with a coefficient's size taken as at least 86 μV/K and at most 500.", "The undoped crystal's own electrons and holes change the coefficient by 10 μV/K or more up to 10¹⁹ per cm³ at 600 K and up to 10¹⁹ at 900 K, and the second set's often at heavier doping and lower temperature too. Those values hang on the gap, and on giving electrons and holes the same relaxation time.", "The undoped values hang on the gap, and the coefficient above all on the assumption that electrons and holes have the same relaxation time. At 300, 600 and 900 K the two sets disagree even in its sign, so the bands alone don't settle it. At 300 K they hold only for a perfect crystal, since a real one's defects can outnumber so few carriers.", "A null Seebeck coefficient at one doping is where the Fermi level would lie over 0.5 eV beyond the gap, which wasn't calculated.", "The values without an axis are for grains of all orientations side by side. It can conduct under 5% as well along c as it does at best, so the coefficient there is of little use, and a few carriers of the other sign can set it.", "The highest power factor is sought among the dopings of 10¹⁷ to 10²¹ per cm³ that give the coefficient the carriers' own sign, and leave the Fermi level within 0.5 eV of the gap. At 300, 600 and 900 K it is still rising at one of those limits. At 300 K its coefficient is under 100 μV/K in size, so the carriers' own conduction of heat would leave a poor thermoelectric."]}, "run_times": {"this_property": ["r²SCAN single point, 2 runs (5 atoms): 3 s (81 k-points) and 4 s (243 k-points) on 4 vCPUs (AMD EPYC).", "r²SCAN single point with band energies, 4 runs (5 atoms, 144 k-points): from 7 s (bands at 26 k-points) to 12 s (bands at 122 k-points) on 4 vCPUs (AMD EPYC), summing to 36 s.", "r²SCAN+SOC single point with band energies, 4 runs (5 atoms, 144 k-points): from 6 s (bands at 29 k-points) to 17 s (bands at 111 k-points) on 16 vCPUs (AMD EPYC), summing to 43 s.", "r²SCAN+SOC single point with band energies, 2 runs (5 atoms, 144 k-points): 8 s (bands at 7 k-points) and 15 s (bands at 15 k-points) on 4 vCPUs (AMD EPYC).", "Gaussian-process model of a hybrid's correction to the bands, 4 runs: 1 s each on 4 vCPUs (Intel Xeon), summing to 4 s.", "HSE06+SOC single point with band energies, 3 runs (5 atoms, 36 k-points, light settings): from 48 s (bands at 16 k-points) to 79 s (bands at 20 k-points) on 16 vCPUs (AMD EPYC), summing to 3.1 min.", "r²SCAN+SOC single point with band energies, 3 runs (5 atoms, 144 k-points): from 17 s (bands at 129 k-points) to 29 s (bands at 130 k-points) on 16 vCPUs (Intel Xeon), summing to 65 s.", "BoltzTraP2, band interpolation and Boltzmann transport, 4 runs (5 atoms, 5 bands): from 15 s to 39 s (both of those: 596 irreducible k-points) on 4 vCPUs (AMD EPYC), summing to 1.7 min.", "BoltzTraP2, band interpolation and search for valleys (5 atoms, 5 bands, 214 irreducible k-points): 7 s on 4 vCPUs (AMD EPYC).", "Together these used 91 vCPU-minutes."]}}